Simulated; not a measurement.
{"formula": "Ba2Sr3In5Sn", "space_group": "P-6m2", "property": "Bader charges", "method": {"name": "r²SCAN, with Bader's analysis of the density", "program": "our DFT code", "known_error": "In our tests on over 100 crystals, our DFT code's and VASP's mean charges of an element differed by 0.01 e in the median, and by about 0.3 e at most, in perchlorates, where our DFT code's match a calculation with all the electrons."}, "notes": ["Sites are numbered by element in the order of the structure's list, and are given only where an element's atoms differ by 0.05 e or more.", "A Bader charge is not an oxidation state: in a salt it's usually smaller, and in an alloy it also counts how the atoms share the space.", "Our own script averages the atoms' charges, and gives any maximum of the density on a bond between two like atoms of a non-metal or metalloid to those atoms.", "Electrons between the atoms, as in an electride, count as an atom's unless the density has a maximum there.", "The values leave out spin–orbit coupling."], "values": {"mean_charges_e": {"Ba": 1.12, "Sr": 1.3, "In": -0.78, "Sn": -2.26}, "charges_of_unlike_sites_e": {"In1": -1.06, "In2": -0.59}, "mean_basin_volumes_Å3": {"Ba": 33.5, "Sr": 23.0, "In": 34.4, "Sn": 67.8}}, "structure": {"cell": {"a": 6.21, "c": 11.251}, "sites": [["Ba", "2g", 0, 0, 0.1944], ["Sr", "1c", "1/3", "2/3", 0], ["Sr", "2i", "2/3", "1/3", 0.3241], ["In", "2h", "1/3", "2/3", 0.2958], ["In", "3k", 0.1589, 0.8411, 0.5], ["Sn", "1e", "2/3", "1/3", 0]], "relaxed_in": "r²SCAN", "starting_structure": "a calculated one from the Open Quantum Materials Database"}, "ground_state": {"method": "r²SCAN", "program": "our DFT code", "energy_above_hull_meV_per_atom": 68, "magnetic_order": "none"}, "run_times": {"this_property": ["Our DFT code, r²SCAN single point with Bader charges (11 atoms, 320 k-points): 38 s on 4 vCPUs (AMD EPYC)."]}}